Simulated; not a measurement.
{"formula": "Mg2CdO3", "space_group": "P-3m1", "property": "relaxed structure and formation energy", "method": {"name": "r²SCAN", "program": "dft", "known_error": "On oxides and halides in our tests, it missed measured formation enthalpies by 0.07 eV per atom and volumes by 1% on average. Its competing phases and elements may have used any of our builds. Put on one zero, their energies agreed within 0.13 meV per atom in nine of ten, but about one magnetic run in fifty ended in another state."}, "notes": ["A learned potential took the relaxation's first steps, and DFT finished it. No distortion of lower symmetry was looked for, except any that an order of spins or orbitals brings, so the crystal may be unstable against one.", "The hull is built from a list of measured and predicted phases of these elements, in the same method. Most of those were relaxed by a learned potential and then loosely by DFT, which in a few left the potential's cell as it was.", "A label such as O1 counts that element's sites, in the structure's order.", "The formation energy is relative to hcp Mg, hcp Cd and O₂ molecules.", "Our list of phases has no other structure of this formula, so none was compared.", "The gap in r²SCAN is typically 20 to 30% too narrow, by our tests."], "values": {"formation_energy_eV_per_atom": -2.347, "energy_above_hull_meV_per_atom": 53, "cohesive_energy_eV_per_atom": 4.52, "band_gap_eV": 2.73, "gap_is_direct": false, "least_direct_gap_eV": 2.88, "density_g_per_cm3": 5.49, "volume_Å3_per_atom": 10.54, "magnetic_order": "none", "dimensions_of_bonding": 3, "is_polar": false, "nearest_neighbours_Å": {"Mg–O": 2.12, "Cd–O": 2.32}, "neighbours": {"Mg": "6 O (3 at 2.12 and 3 at 2.15 Å) [MgO₆ octahedron]", "Cd": "6 O at 2.32 Å and 6 Cd at 3.08 Å [CdO₆ octahedron, angles 83 to 97°]", "O1": "6 Mg at 2.15 Å", "O2": "3 Mg at 2.12 Å and 3 Cd at 2.32 Å"}, "shortest_distances_of_other_pairs_Å": {"Mg–Mg": 2.99, "Mg–Cd": 3.19}, "lowest_mixture_of_other_formulas": [{"formula": "MgO", "space_group": "Fm-3m", "share_of_atoms": 0.667, "formation_energy_eV_per_atom": -2.973, "structure_is_from": "the Materials Project"}, {"formula": "CdO", "space_group": "Fm-3m", "share_of_atoms": 0.333, "formation_energy_eV_per_atom": -1.257, "structure_is_from": "the Materials Project"}], "energy_above_that_mixture_meV_per_atom": 53}, "structure": {"cell": {"a": 3.08, "c": 7.702}, "sites": [["Mg", "2d", "1/3", "2/3", 0.344], ["Cd", "1a", 0, 0, 0], ["O", "1b", 0, 0, 0.5], ["O", "2d", "1/3", "2/3", 0.8055]], "relaxed_in": "r²SCAN", "before_relaxation": {"source": "a calculated one from the Open Quantum Materials Database", "space_group": "P-3m1", "cell": {"a": 3.075, "c": 7.69}, "sites": [["Mg", "2d", "1/3", "2/3", 0.3452], ["Cd", "1a", 0, 0, 0], ["O", "1b", 0, 0, 0.5], ["O", "2d", "1/3", "2/3", 0.8016]]}}, "notes_on_the_results": {"notes": ["Through its 6 O, Mg shares edges with 9 Mg and 3 Cd, and corners with 3 Mg (Mg–O–Mg 180°) and 3 Cd. Through its 6 O, Cd shares edges with 6 Mg and 6 Cd, and corners with 6 Mg.", "The relaxed crystal is itself among the listed phases, one from OQMD.", "No moments survive from a start with parallel spins.", "The band gap is indirect, from A to Γ. The least direct gap lies at Γ."]}, "run_times": {"relaxation_and_ground_state": ["The learned potential PET-MAD, first guess at the structure, which DFT may not use (6 atoms): 11 s on 4 vCPUs (Intel Xeon).", "r²SCAN single point, 2 runs (6 atoms): 4 s (144 k-points, spin-polarised) and 4 s (576 k-points) on 4 vCPUs.", "r²SCAN relaxation (6 atoms, 144 k-points, 5 steps): 6 s on 4 vCPUs (AMD EPYC).", "r²SCAN single point with band energies, 2 runs (6 atoms, 144 k-points): 4 s (bands at 110 k-points) and 4 s (bands at 17 k-points) on 4 vCPUs.", "Together these used 2.2 vCPU-minutes."]}}